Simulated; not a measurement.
{"formula": "IrGa", "space_group": "Pm-3m", "property": "optical response and colour of a metal", "method": {"name": "r²SCAN", "program": "dft", "known_error": "In our tests on 21 metals, its reflectance near 633 nm missed the measured one by 4 percentage points in the median, but by 19 to 28 in copper, TiN and AuAl₂, and in an earlier test by 38 in VN."}, "notes": ["The spectrum is that of independent particles, without local fields or spin–orbit coupling. The free electrons' damping isn't calculated, but taken as 0.1 eV. The transitions between bands are smeared by 0.1 eV, and their lifetimes, which would smooth peaks and dips, are left out.", "A reflectance is a flat surface's at normal incidence, and the colour is that of its mirror reflection in daylight. They and ε are means over polarisations. The film is free-standing and has that mean ε, and the sunlight is AM1.5G. The sphere is far smaller than the wavelength, and a value for a range is a mean over photon energy.", "The lowest plasmon is taken as the first energy at which ε₁ rises through zero with an ε₂ under 2, or under 5 if that zero is sharp. The strongest peak of energy loss can lie far higher. Over 8 eV ε₁ often grazes zero, so the plasmon can be many eV wide, and another zero could have counted. Its energy hasn't been tested against measurement.", "The remaining notes are on the crystal's structure and ground state.", "A real form can lie above another if it is made at high pressure or temperature. DFT can also misrank two forms, as r²SCAN puts rutile above anatase, and hcp Co above bcc."], "values": {"unscreened_plasma_energy_of_free_electrons_eV": 4.92, "lowest_plasmon_eV": 19.83, "interband_onset_eV": null, "reflectance_percent": {"450 nm": 46, "550 nm": 46, "633 nm": 48, "650 nm": 49}, "permittivity_at_633_nm": {"ε1": 2.7, "ε2": 17}, "interband_ε2": {"0.5 eV": 20, "0.75 eV": 26, "1 eV": 25, "1.25 eV": 24, "1.5 eV": 21, "2 eV": 16, "3 eV": 14, "5 eV": 6.7}, "colour_CIELAB": {"L*": 74, "a*": 2, "b*": 1, "C*": 2}, "sunlight_absorbed_by_an_opaque_piece_percent": 46, "daylight_through_a_10_nm_film_percent": 29, "absorption_of_a_small_sphere_in_water_um2_per_um3": {"400 to 700 nm": 14, "700 to 1350 nm": 6.3}, "mean_interband_ε2_from_800_to_2500_nm": 24}, "structure": {"cell": {"a": 3.026}, "sites": [["Ir", "1a", 0, 0, 0], ["Ga", "1b", 0.5, 0.5, 0.5]], "relaxed_in": "r²SCAN", "starting_structure": "a measured one from the Crystallography Open Database"}, "ground_state": {"method": "r²SCAN", "program": "dft", "energy_above_hull_meV_per_atom": 11, "magnetic_order": "none"}, "notes_on_the_results": {"notes": ["The mean ε₁ first rises through zero at 1.46 eV, but with an ε₂ of 22 that is too damped to count as a plasmon. The lowest zero that is sharp, or has little loss, is the plasmon at 19.83 eV.", "Up to 8 eV, the mean ε₂ of the transitions between bands has local peaks of 28 at 0.9 eV and 15 at 3.8 eV. It is already over 1 at 0.3 eV, the lowest energy that is looked at, so no onset is given. A clear window, in which it stays under 1 just above the plasmon, is looked for only where the plasmon lies under 5 eV.", "Between 0.5 and 5 eV, a small sphere of it in water absorbs with its most prominent peak at 4.96 eV, where its cross-section for each volume is 59 μm² per μm³ and ε is 0.24 + 6.9i. The sphere's plasmon needs ε₁ near −3.5 and a small ε₂.", "The remaining notes are on the crystal's structure and ground state.", "The crystal lies 11 meV per atom above another structure of this formula, one built by analogy with a form of ZrIr, in space group C2/m."]}, "run_times": {"this_property": ["r²SCAN single point with independent-particle optics (2 atoms, 2,000 k-points, 15 empty bands): 8 s on 4 vCPUs (AMD EPYC)."]}}